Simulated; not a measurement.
{"formula": "Rb2SbOF5", "space_group": "I4mm", "property": "spin–orbit splittings at the band edges", "method": {"name": "r²SCAN with spin–orbit coupling", "program": "dft", "known_error": "In our tests on 11 semiconductors with no atom heavier than tellurium, r²SCAN's split-off energies were typically 5% under the measured ones (in Carrier and Wei, arXiv:cond-mat/0403409), while its gaps are usually too narrow, and its spin splittings have had only one test against measurement (Sakano et al., arXiv:1205.3005)."}, "notes": ["The bands, and so the gap, were made self-consistent with spin–orbit coupling, with no atom moved.", "The remaining notes are on the crystal's structure and ground state.", "The gap of a halide in r²SCAN is typically 25 to 35% too narrow, by our tests."], "structure": {"cell": {"a": 5.994, "c": 9.459}, "sites": [["Rb", "4b", 0, 0.5, 0], ["Sb", "2a", 0, 0, 0.2458], ["O", "2a", 0, 0, 0.0517], ["F", "2a", 0, 0, 0.4529], ["F", "8c", 0.2276, 0.2276, 0.2716]], "relaxed_in": "r²SCAN", "starting_structure": "a guess, made by putting other elements into a known structure and scaling its cell"}, "values": {"r²SCAN_gap_without_the_coupling_eV": 3.99, "r²SCAN_gap_with_the_coupling_eV": 3.99, "valence_top_at": "Γ", "conduction_bottom_at": "Γ", "valence_spin_splitting_meV": 0, "valence_spin_splitting_coefficient_α_eV_Å": "under 0.05", "conduction_spin_splitting_meV": 0, "conduction_spin_splitting_coefficient_α_eV_Å": "under 0.05"}, "ground_state": {"method": "r²SCAN", "program": "dft", "energy_above_hull_meV_per_atom": 27, "magnetic_order": "none"}, "notes_on_the_results": {"notes": ["Without the coupling, neither edge is a threefold level that lies clear of the other bands, so no split-off energy is given.", "Spins at the valence edge: the band's two branches lie within 1 meV of each other. Near Γ they have no splitting that is linear in k, or one with a coefficient under 0.05 eV Å. The fit gives about 0.008, which is too small to be resolved here.", "Spins at the conduction edge: the band's two branches lie within 1 meV of each other. Near Γ they have no splitting that is linear in k, or one with a coefficient under 0.05 eV Å. The fit gives about 0.013, which is too small to be resolved here."]}, "run_times": {"this_property": ["r²SCAN+SOC single point with band energies (9 atoms, 75 k-points, with a search for the band edges over many further k-points): 35 s on 16 vCPUs (Intel Xeon)."]}}